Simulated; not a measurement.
{"formula": "Sr2PdSb2", "space_group": "C2/m", "property": "surface energy and work function", "of": {"face": "(0 1 0)", "termination": "Sr2PdSb2, with Sr2PdSb2 at 2.35 Å beneath it as cut"}, "method": {"name": "r²SCAN+rVV10 on a slab", "program": "dft", "known_error": "In our r²SCAN tests, work functions were 0.2 eV too low on average and up to 0.7 (37 faces of 16 crystals), and five elements' mean surface energies within 21% of measurement; compounds' are untested."}, "notes": ["The surface stress is rough: in our test on one face of a metal, it went from 0.8 to 1.9 N/m with the mesh and the thickness.", "The cut breaks 16.1 Sr–Sb (3.41 to 3.53 Å), 6.4 Sr–Pd (3.33 to 3.45 Å), 3.2 Pd–Sb (2.67 Å) and 1.6 Sr–Sr (4.15 Å) bonds per nm², for the two new faces together.", "The slab is bare and stoichiometric. A learned potential (PET-OMat) chose its cut and starting positions, from which r²SCAN+rVV10 relaxed it. A reconstruction may have been missed, and no other thickness was tried.", "The values leave out spin–orbit coupling."], "structure": {"cell": {"a": 11.715, "b": 4.706, "c": 11.923, "beta": 117.06}, "sites": [["Sr", "4i", 0.0898, 0, 0.3993], ["Sr", "4i", 0.3003, 0, 0.8595], ["Pd", "4i", 0.4329, 0, 0.1868], ["Sb", "4i", 0.0388, 0, 0.9027], ["Sb", "4i", 0.3692, 0, 0.379]], "relaxed_in": "r²SCAN+rVV10", "starting_structure": "a calculated one from the Alexandria database", "slab": {"atoms": 50, "thickness_A": 11.8, "surface_cell": {"a": 11.71, "b": 11.92, "gamma": 117.1}}}, "values": {"surface_energy_J_per_m2": 0.96, "work_function_eV": 3.4, "tensile_surface_stress_averaged_over_directions_N_per_m": 0.1, "outer_atoms_move_out_from_slab_middle_A": {"Sb": {"least": 0.05, "greatest": 0.24}, "Sr": {"least": -0.28, "greatest": 0.0}, "Pd": -0.32}}, "ground_state": {"method": "r²SCAN+rVV10", "program": "dft", "energy_above_hull_meV_per_atom": 37, "magnetic_order": "none"}, "run_times": {"this_property": ["The learned potential PET-OMat, first guess at the structure, which DFT may not use (10 atoms): 8 s on 4 vCPUs (Intel Xeon).", "The learned potential PET-OMat, screening and relaxations of candidate slabs, 3 runs (at most 112 atoms): from 28 s (1 face) to 3.6 min (15 faces) on 16 vCPUs (AMD EPYC), summing to 4.7 min.", "r²SCAN+rVV10 relaxation in a fixed cell, 4 runs (cell with vacuum): from 21 s (10 atoms, 64 k-points, 4 steps) to 2.0 min (30 atoms, 32 k-points, 5 steps) on 16 vCPUs (Intel Xeon), summing to 4.9 min.", "r²SCAN+rVV10 single point, 7 runs: from 20 s (10 atoms, 144 k-points, cell with vacuum) to 2.6 min (50 atoms, 25 k-points, cell with vacuum) on 16 vCPUs (Intel Xeon), summing to 10 min.", "Together these used 5.3 vCPU-hours.", "These runs were for 4 cuts of its faces together."]}}